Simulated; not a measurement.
{"formula": "Al2SbSe4", "space_group": "P4/nnc", "property": "Mössbauer parameters", "of": {"nucleus": "121Sb"}, "method": {"name": "r²SCAN+rVV10", "program": "dft", "known_error": "In our tests its isomer shifts missed 16 measured ones by 0.5 mm/s on average, and its quadrupole couplings missed 83 measured ones of various elements, three of them Sb's, by 10% in the median."}, "notes": ["The parameters are for atoms at rest. Velocities are for the γ ray of 37.13 keV. The coupling is eQVzz, for the ground level's tabulated quadrupole moment Q of −543 mb (Stone, IAEA, INDC(NDS)-0833, 2021).", "The isomer shift is against InSb, from the density at the nucleus by a straight line that is fitted to the measured shifts of 16 sites. In our tests that line put InSb itself at +0.47 mm/s, and not at zero. How well it ranks similar crystals hasn't been tested.", "Spin–orbit coupling is left out, which can move the gradients at and beside Sb. In our tests it moved some heavy elements' by next to nothing, and Bi's in Bi₂Se₃ by over half.", "The remaining notes are on the crystal's structure and ground state.", "The gap in r²SCAN+rVV10 is typically 20 to 30% too narrow, by our tests.", "With spin–orbit coupling a gap in r²SCAN+rVV10 is usually too narrow, so it needn't be nearer the real one than the gap without."], "caution": "The crystal's structure or ground state is in some doubt; see the notes after the results.", "values": {"sites": {"Sb": {"isomer_shift_mm_per_s": -6.46, "quadrupole_coupling_mm_per_s": 15.57, "Vzz_1e21_V_per_m2": -35.5, "asymmetry": 0, "Vzz_axis": "along c (towards a neighbouring Sb)"}}}, "structure": {"origin_choice": 2, "cell": {"a": 7.705, "c": 12.437}, "sites": [["Al", "4c", 0.25, 0.75, 0.75], ["Al", "4d", 0.25, 0.75, 0], ["Sb", "4e", 0.25, 0.25, 0.1278], ["Se", "16k", 0.0853, 0.5787, 0.6258]], "relaxed_in": "r²SCAN+rVV10", "starting_structure": "a guess, made by putting other elements into another crystal's structure, and relaxing or resizing it with learned potentials"}, "ground_state": {"method": "r²SCAN+rVV10", "program": "dft", "energy_above_hull_meV_per_atom": 0, "magnetic_order": "none"}, "notes_on_the_results": {"notes": ["By Löwdin's projections, Sb's valence shell holds 1.92 s and 2.58 p electrons, of which the p orbital along the axis of Vzz holds 1.07 electrons, and the two across it 0.76 each on average. These counts move charge from anions to cations, so they compare only between sites with like neighbours, and to about 0.03 electron. In our tests such counts followed large changes of a gradient, but not always those of about 10%. In a few test crystals an s electron was worth about −19 mm/s of shift, and a p electron +1.", "The remaining notes are on the crystal's structure and ground state.", "The ground state's band edges weren't searched for again with spin–orbit coupling, so its gap with that may be too wide."]}, "run_times": {"this_property": ["r²SCAN+rVV10 single point with electric field gradients (28 atoms, 75 k-points): 15 s on 16 vCPUs (AMD EPYC).", "r²SCAN+rVV10 single point (28 atoms, 75 k-points): 24 s on 16 vCPUs (AMD EPYC).", "Together these used 10 vCPU-minutes."]}}